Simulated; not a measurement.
{"formula": "Ag2TaV2S6", "space_group": "P-1", "property": "band gap and magnetic moments under pressure", "method": {"name": "r²SCAN, from cells of slightly less and more volume with the shape and atoms relaxed, at 0 K", "program": "dft", "known_error": "In our tests of r²SCAN on nine mostly stiff crystals without moments, the gap's dE/d ln V was on average 1.0 eV from the measured one and its dE/dP 7 meV per GPa, though a soft crystal's error per GPa can be many times that, and those tests say nothing of a magnet's slopes."}, "notes": ["The slopes leave out spin–orbit coupling, which can change them.", "The remaining notes are on the crystal's structure and ground state.", "r²SCAN can choose the wrong magnetic order, or give one to a crystal that really has none."], "caution": "Some of these results are doubtful; see the notes after them.", "values": {"gap_slope_with_pressure_meV_per_GPa": -27.3, "gap_slope_with_log_volume_eV": 1.38, "least_direct_gap_slope_with_log_volume_eV": 0.51, "log_moment_slope_with_log_volume": 0.36, "hydrostatic_bulk_modulus_GPa": 50.6}, "structure": {"cell": {"a": 5.975, "b": 6.003, "c": 7.287, "alpha": 82.07, "beta": 73.96, "gamma": 60.51}, "sites": [["Ag", "2i", 0.2433, 0.2422, 0.4637], ["Ta", "1a", 0, 0, 0], ["V", "2i", 0.3465, 0.3487, 0.9979], ["S", "2i", 0.0738, 0.3343, 0.8022], ["S", "2i", 0.2682, 0.9982, 0.1976], ["S", "2i", 0.3977, 0.6714, 0.7885]], "relaxed_in": "r²SCAN", "starting_structure": "a calculated one from the Alexandria database"}, "ground_state": {"method": "r²SCAN", "program": "dft", "energy_above_hull_meV_per_atom": 33, "band_gap_eV": 0.41, "band_gap_with_spin_orbit_eV": 0.4, "magnetic_order": "antiferromagnetic"}, "notes_on_the_results": {"notes": ["With 2% less and more volume (steps of 0.02 in ln V), and the shape and atoms relaxed, in the same magnetic order, the pressure changes by +1.05 and −0.97 GPa, which is a bulk modulus of 50.6 GPa. Each 1% of volume changes a by 0.24%, b by 0.25% and c by 0.61%, and the angles too.", "The r²SCAN gap changes by −27 meV when squeezed and by +28 meV when stretched, so dE/d ln V is 1.38 eV and dE/dP is −27.3 meV per GPa.", "The least direct gap changes by −9 meV when squeezed and by +11 meV when stretched, so its dE/d ln V is 0.51 eV and its dE/dP is −10.0 meV per GPa.", "The integral of the spin density's size, which is 0.46 μB per atom, changes by −0.71% when squeezed and by +0.75% when stretched, so d ln m/d ln V is 0.36.", "A slope of under 1 eV in the volume is within the method's error, so even its sign is unsure.", "The remaining notes are on the crystal's structure and ground state.", "The crystal's relaxation began in space group C2/m with 11 atoms in the primitive cell, and didn't keep that symmetry.", "Without a U, the gap in r²SCAN of a compound with moments on an open d shell can be several times too narrow."]}, "run_times": {"this_property": ["r²SCAN relaxation in a fixed cell, 11 runs (22 atoms, 90 k-points, spin-polarised): from 1.7 min (3 steps) to 3.2 min (5 steps) on 16 vCPUs (Intel Xeon), summing to 26 min.", "r²SCAN single point with band energies, 3 runs (22 atoms, 90 k-points, bands at 79 k-points, spin-polarised): 68 to 99 s each on 16 vCPUs (Intel Xeon), summing to 4.2 min.", "Together these used 8.0 vCPU-hours."]}}